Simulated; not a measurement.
{"formula": "FrGdZnTe3", "space_group": "Cmcm", "property": "relaxed structure and formation energy", "method": {"name": "r²SCAN+rVV10", "program": "dft", "known_error": "On compounds with a large volume per atom in our tests, it missed measured formation enthalpies by 0.06 eV per atom and volumes by 1.7% on average."}, "notes": ["DFT took every step of the relaxation. No distortion of lower symmetry was looked for, except any that an order of spins or orbitals brings, so the crystal may be unstable against one.", "The values with spin–orbit coupling rest on a further run, with no atom moved and the spins started along c. All the others leave it out.", "The hull is built from a list of measured and predicted phases of these elements, in the same method. Most of those were relaxed by a learned potential and then loosely by DFT, which in a few left the potential's cell as it was.", "A label such as Te1 counts that element's sites, in the structure's order.", "Our list of phases has no other structure of this formula, so none was compared.", "Nearly all the compounds of Fr from which the hull is built are copies of like elements' compounds, so a missing competing phase is likelier than usual.", "Francium has no stable isotope, so this crystal is radioactive.", "Its gap is called direct or indirect in the zone of the magnetic cell, which is twice as large as the crystal's primitive cell and folds its bands.", "The gap in r²SCAN+rVV10 is typically 20 to 30% too narrow, by our tests.", "With spin–orbit coupling a gap in r²SCAN+rVV10 is usually too narrow, so it needn't be nearer the real one than the gap without.", "r²SCAN+rVV10 can choose the wrong magnetic order, or give one to a crystal that really has none."], "caution": "Some of these results are doubtful; see the notes after them.", "values": {"formation_energy_eV_per_atom": -1.274, "energy_above_hull_meV_per_atom": 0, "band_gap_eV": 1.76, "gap_is_direct": true, "least_direct_gap_eV": 1.76, "density_g_per_cm3": 6.23, "volume_Å3_per_atom": 36.8, "magnetic_order": "antiferromagnetic", "kind_of_order_is_decided_in_this_method": true, "net_moment_μB_per_formula_unit": 0.0, "formation_energy_with_spin_orbit_eV_per_atom": -1.269, "band_gap_with_spin_orbit_eV": 1.53, "dimensions_of_bonding": 3, "is_polar": false, "nearest_neighbours_Å": {"Zn–Te": 2.64, "Gd–Te": 3.08, "Fr–Te": 3.88}, "neighbours": {"Fr": "8 Te (2 at 3.88, 4 at 3.91 and 2 at 4.17 Å)", "Gd": "6 Te (2 at 3.08 and 4 at 3.11 Å) [GdTe₆ octahedron]", "Zn": "4 Te (2 at 2.64 and 2 at 2.75 Å) [ZnTe₄ tetrahedron, angles 107 to 117°]", "Te1": "2 Zn at 2.75 Å (107° apart), 2 Gd at 3.08 Å and 2 Fr at 3.88 Å", "Te2": "1 Zn at 2.64 Å, 2 Gd at 3.11 Å and 3 Fr (2 at 3.91 and 1 at 4.17 Å)"}, "shortest_distances_of_other_pairs_Å": {"Gd–Zn": 3.73}, "lowest_mixture_of_other_formulas": [{"formula": "FrGdTe2", "space_group": "P6_3/mmc", "share_of_atoms": 0.667, "formation_energy_eV_per_atom": -1.607, "structure_is_by_analogy": true}, {"formula": "ZnTe", "space_group": "F-43m", "share_of_atoms": 0.333, "formation_energy_eV_per_atom": -0.534, "structure_is_from": "the Materials Project"}], "energy_above_that_mixture_meV_per_atom": -25}, "structure": {"cell": {"a": 4.414, "b": 17.065, "c": 11.725}, "sites": [["Fr", "4c", 0, 0.2572, 0.25], ["Gd", "4a", 0, 0, 0], ["Zn", "4c", 0, 0.5403, 0.25], ["Te", "4c", 0, 0.944, 0.25], ["Te", "8f", 0, 0.3785, 0.5586]], "relaxed_in": "r²SCAN+rVV10", "before_relaxation": {"source": "a guess, made by putting other elements into another crystal's structure, with its cell estimated from like compounds, by learned potentials and a fit to DFT's volumes", "space_group": "Cmcm", "cell": {"a": 4.509, "b": 17.26, "c": 11.915}, "sites": [["Fr", "4c", 0, 0.2565, 0.25], ["Gd", "4a", 0, 0, 0], ["Zn", "4c", 0, 0.5383, 0.25], ["Te", "4c", 0, 0.9431, 0.25], ["Te", "8f", 0, 0.3798, 0.5605]]}}, "notes_on_the_results": {"notes": ["Through its 6 Te, Gd shares edges with 2 Gd and 4 Zn, and corners with 2 Gd (Gd–Te–Gd 144°). Through its 4 Te, Zn shares edges with 4 Gd, and corners with 2 Zn (Zn–Te–Zn 107°). That count leaves out Fr.", "The formation energy is relative to bcc Fr (a calculated form, as the solid has never been made), ferromagnetic hcp Gd, hcp Zn and trigonal Te.", "The relaxed crystal is itself among the listed phases, one built by analogy with a form of CsGdZnTe₃.", "Its band edges weren't searched for again with spin–orbit coupling, so its gap with that may be too wide."]}, "run_times": {"relaxation_and_ground_state": ["r²SCAN+rVV10 single point, 8 runs (spin-polarised): from 83 s (12 atoms, 20 k-points, light settings) to 3.0 min (12 atoms, 24 k-points) on 4 vCPUs (Intel Xeon), summing to 17 min.", "r²SCAN+rVV10 single point, 5 runs (24 atoms, spin-polarised, light settings): from 47 s (12 k-points) to 1.8 min (10 k-points) on 16 vCPUs (Intel Xeon), summing to 6.3 min.", "r²SCAN+rVV10 relaxation, 4 runs (spin-polarised): from 3.2 min (12 atoms, 120 k-points, 3 steps) to 6.9 min (24 atoms, 72 k-points, 3 steps) on 16 vCPUs (Intel Xeon), summing to 17 min.", "r²SCAN+rVV10 single point with band energies, 3 runs (24 atoms, spin-polarised): from 79 s (8 k-points, bands at 8 k-points) to 5.5 min (72 k-points, bands at 54 k-points) on 16 vCPUs (Intel Xeon), summing to 10 min.", "r²SCAN+rVV10+SOC single point with band energies (24 atoms, 8 k-points, bands at 8 k-points): 22 min on 16 vCPUs (Intel Xeon).", "Together these used 16 vCPU-hours."]}}